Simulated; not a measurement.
{"material": "amorphous As₁₃P₉Se₇₈", "family": "selector and phase-change alloys", "design": {"base": "Se", "second": "P", "second_percent": 9, "third": "As", "third_percent": 13, "fourth": null, "fourth_percent": 0}, "nominal_atomic_percent": {"As": 13.0, "P": 9.0, "Se": 78.0}, "method": "One cell of this glass, which learned potentials quenched from the melt and DFT then relaxed. One cell's values scatter about the glass's. The melts were cooled under a load, which was chosen to bring six trial glasses near their measured densities. So fast a quench leaves more disorder than a real glass has, and the composition may really crystallise or unmix. VASP then calculated the cells in r²SCAN+rVV10 at one k-point, without spin. A cell counts as relaxed if no force is over 0.15 eV/Å. A learned potential proposes how the ions follow a strain or a field, and directions in which it slides are pinned. That can leave one cell's modulus a fifth too high. The moduli are Voigt's averages, an upper bound. Neighbours are counted within 0.4 Å of the sum of their covalent radii but not across four-membered rings, and their means are over the atoms. The mean bond length averages each kind of bond's median. The formation energy is from the elements' crystals and molecules, whose runs had their own cutoff and k-meshes, with no correction. The electrons' responses are plain r²SCAN's. The spectrum is of independent electrons on a finer mesh, with the empty bands raised by HSE06's shift. Tauc's line is fitted where α is 100,000 to 400,000 per cm. The index is at 1550 nm, from that spectrum alone. The index leaves out the defects' absorption, below the Tauc gap or under 0.25 eV in r²SCAN. A nearly gapless cell's index can be a fifth from the others'.", "check_against_measurements": {"summary": "Against measurements on chalcogenide films and glasses, this method's mean error, and its root-mean-square error in a change, were: density 3% low and 4% (32 cases, and 1 with no value); Young's modulus 14% low and 20% (32 cases); index 7% high and 11% (18 cases); dielectric constant κ 4% high and 24% (8 cases, and 2 with no value); Tauc gap 22% low and 29% (27 cases). Over amorphous materials of all sorts, they were 1% high and 2% for 50 bond lengths, and 1% high and 13% for 53 coordination numbers. Between like materials the Tauc gap did no better than predicting no change. There were too few cases to judge dielectric constant κ. No formation energy or thermal conductivity was compared.", "properties": {"density": {"bar": "met", "least_change_taken_as_resolved": "10%"}, "Young's modulus": {"bar": "missed, with an error in a change of 20%, against a bar of 13% and 44% for predicting no change", "least_change_taken_as_resolved": "22%"}, "refractive index": {"bar": "missed, with an error in a change of 11%, against a bar of 3.5% and 22% for predicting no change", "least_change_taken_as_resolved": "13%"}, "mean bond length": {"bar": "missed, with an error in a change of 2.7% among films, against a bar of 2% and 22% for predicting no change", "least_change_taken_as_resolved": "4%"}, "mean coordination number": {"bar": "missed, with an error in a change of 13% (15% among films), against a bar of 10% and 69% for predicting no change", "least_change_taken_as_resolved": "17%"}}, "failed": {"Tauc gap, between like materials": "an error in a change of 29%, against a bar of 9% and 24% for predicting no change"}}, "atoms_in_the_cell": {"As": 13, "P": 9, "Se": 78}, "density_g_per_cm3": 3.989, "youngs_modulus_gpa": 11.816, "mean_coordination": 2.22, "mean_bond_length_angstrom": 2.364, "formation_energy_ev_per_atom": 0.042, "static_dielectric_constant": 9.157, "refractive_index": 2.678, "tauc_gap_ev": 1.517, "bulk_modulus_gpa": 9.549, "shear_modulus_gpa": 4.567, "electronic_dielectric_constant": 6.903, "hse06_gap_between_levels_at_gamma_ev": 1.592, "failures": [], "structure_from_the_learned_potential": {"cubic_cell_side_angstrom": 14.407, "positions_angstrom": {"As": [[6.347, 0.001, 14.335], [6.284, 10.773, 0.383], [1.473, 14.148, 1.206], [1.355, 6.598, 1.1], [11.991, 5.002, 9.005], [10.989, 10.01, 4.144], [8.071, 9.083, 5.664], [10.288, 8.966, 8.295], [3.767, 0.836, 3.646], [10.321, 3.992, 13.123], [5.15, 7.38, 3.781], [11.734, 9.286, 0.589], [2.557, 2.419, 5.181]], "P": [[2.074, 3.328, 14.217], [4.909, 9.928, 6.572], [3.907, 10.818, 4.795], [14.001, 6.051, 6.106], [14.312, 1.037, 7.016], [5.132, 4.289, 2.553], [0.036, 5.313, 3.998], [7.061, 6.822, 8.189], [13.492, 4.916, 13.794]], "Se": [[10.237, 0.748, 14.26], [0.057, 6.952, 13.507], [14.317, 5.352, 9.395], [13.728, 9.932, 9.483], [8.391, 13.388, 7.759], [13.273, 3.535, 4.125], [2.082, 0.952, 11.376], [9.241, 11.275, 5.176], [8.688, 4.346, 11.409], [3.335, 7.617, 0.219], [7.274, 6.43, 13.899], [0.058, 8.205, 6.486], [6.62, 9.338, 3.731], [7.798, 12.622, 0.644], [0.216, 0.304, 12.686], [12.04, 5.334, 12.093], [11.723, 13.321, 4.503], [4.213, 10.465, 11.759], [10.669, 12.163, 13.001], [10.264, 10.644, 1.907], [1.873, 13.719, 3.585], [3.547, 12.472, 12.816], [2.188, 1.021, 7.163], [7.539, 11.338, 8.559], [2.574, 8.136, 9.622], [1.22, 2.124, 1.585], [4.083, 11.795, 0.601], [6.089, 4.948, 9.124], [11.987, 8.306, 9.878], [6.112, 8.524, 9.026], [9.302, 10.49, 9.86], [11.856, 5.89, 6.703], [0.838, 4.663, 7.356], [9.856, 7.914, 4.569], [5.075, 14.248, 5.424], [1.032, 9.374, 10.944], [12.037, 12.771, 11.208], [13.452, 12.174, 5.629], [8.359, 8.114, 0.672], [7.138, 0.669, 8.86], [8.356, 6.642, 11.78], [3.462, 1.879, 13.092], [9.353, 4.355, 4.123], [5.099, 5.797, 11.073], [5.986, 2.936, 4.228], [8.956, 0.818, 3.628], [3.198, 4.985, 3.182], [2.51, 12.014, 6.113], [3.807, 7.908, 6.662], [2.818, 5.976, 10.592], [8.059, 1.704, 0.145], [14.232, 12.499, 11.997], [13.922, 1.733, 9.176], [6.09, 14.116, 11.959], [6.594, 6.014, 2.404], [0.383, 8.416, 2.423], [5.383, 3.253, 0.678], [3.796, 11.322, 8.024], [1.996, 8.178, 5.147], [5.697, 12.287, 4.369], [12.798, 0.352, 3.008], [10.335, 2.618, 2.94], [9.309, 6.76, 8.789], [11.016, 1.842, 12.327], [0.45, 3.477, 12.605], [8.579, 1.518, 5.938], [10.536, 7.198, 0.846], [3.883, 8.794, 2.16], [4.621, 3.36, 6.066], [13.555, 13.411, 1.23], [10.663, 9.807, 12.888], [6.46, 10.505, 12.377], [7.983, 0.884, 11.007], [11.756, 2.569, 8.888], [13.074, 6.902, 2.955], [10.052, 3.304, 6.134], [13.657, 13.325, 7.662], [7.068, 6.293, 6.075]]}}, "structure_relaxed_by_dft": {"cubic_cell_side_angstrom": 14.559, "positions_angstrom": {"As": [[6.371, 14.357, 13.879], [6.357, 10.809, 0.363], [1.521, 14.337, 1.823], [1.434, 6.385, 1.212], [12.092, 5.185, 9.218], [11.232, 10.127, 3.971], [8.377, 9.202, 5.675], [10.416, 9.3, 8.295], [3.819, 0.85, 4.268], [10.528, 4.221, 13.122], [5.289, 7.338, 4.158], [11.64, 9.624, 0.217], [2.675, 2.513, 5.77]], "P": [[1.881, 3.196, 14.548], [4.942, 9.929, 6.492], [3.92, 11.066, 4.854], [14.091, 6.131, 6.253], [0.09, 1.135, 7.527], [5.152, 3.962, 2.91], [14.333, 5.218, 4.237], [7.144, 7.17, 8.306], [13.711, 5.013, 13.958]], "Se": [[10.198, 1.017, 14.209], [0.542, 6.778, 13.589], [14.413, 5.66, 9.548], [13.936, 9.966, 9.498], [8.862, 13.752, 7.456], [13.079, 3.421, 4.54], [1.843, 0.727, 11.778], [9.496, 11.341, 5.081], [8.937, 4.66, 11.392], [3.5, 7.41, 0.586], [7.469, 6.463, 13.988], [0.092, 8.286, 6.277], [6.669, 9.389, 3.933], [7.811, 12.74, 0.396], [0.183, 14.313, 13.224], [12.33, 5.586, 12.252], [11.964, 13.24, 4.934], [4.399, 10.094, 11.856], [10.531, 12.452, 12.896], [10.331, 10.848, 1.837], [1.712, 14.13, 4.221], [3.692, 12.18, 12.653], [2.346, 1.154, 7.787], [7.742, 11.785, 8.131], [2.572, 7.902, 9.476], [1.04, 2.164, 1.876], [4.102, 11.681, 0.371], [6.325, 5.271, 9.297], [11.967, 8.653, 10.047], [6.172, 8.878, 9.095], [9.27, 10.89, 9.684], [11.983, 6.251, 6.943], [0.737, 4.759, 7.566], [10.092, 8.037, 4.476], [5.016, 14.323, 6.054], [1.094, 9.212, 10.83], [12.09, 12.829, 11.177], [13.797, 12.385, 6.108], [8.458, 8.039, 0.834], [7.725, 0.935, 8.578], [8.476, 6.934, 11.868], [3.21, 1.657, 13.463], [8.654, 5.131, 3.341], [5.233, 6.084, 11.208], [6.133, 2.926, 4.777], [8.828, 1.551, 2.919], [3.366, 4.974, 3.558], [2.511, 11.944, 6.37], [3.828, 7.875, 6.24], [2.99, 5.846, 10.573], [7.896, 1.631, 14.309], [14.2, 12.343, 12.116], [14.062, 1.969, 9.585], [6.433, 13.985, 11.524], [6.627, 5.643, 2.226], [0.132, 8.221, 2.382], [5.054, 2.519, 1.336], [3.754, 10.933, 8.183], [1.879, 8.2, 4.703], [5.779, 12.555, 4.777], [12.702, 0.155, 3.246], [9.672, 3.508, 2.019], [9.399, 7.126, 8.899], [11.054, 2.027, 12.261], [0.237, 3.261, 12.948], [9.928, 1.681, 5.126], [10.737, 7.423, 0.693], [3.913, 8.717, 2.49], [4.735, 3.595, 6.51], [13.838, 13.377, 1.702], [10.15, 10.131, 12.94], [6.625, 10.274, 12.546], [8.315, 0.775, 10.81], [11.951, 2.768, 8.939], [13.04, 6.662, 2.999], [10.738, 3.773, 5.442], [13.96, 13.582, 8.136], [7.211, 6.443, 6.235]]}}, "run_times": ["melt and quench on a learned NEP in LAMMPS, and an anneal on PET-MAD-S 1.6, 6 runs (100 atoms): 1,221 to 1,345 s each on 4 vCPUs (AMD EPYC).", "r²SCAN+rVV10 relaxation in VASP, 6 runs (100 atoms): 515 to 2,754 s each on 16 vCPUs (AMD EPYC, Intel Xeon).", "r²SCAN response to a field in VASP, with no result, 2 runs: 94 to 6,680 s each on 16 vCPUs (AMD EPYC).", "r²SCAN+rVV10 elastic constants in VASP, 6 runs (100 atoms): 666 to 2,105 s each on 16 vCPUs (AMD EPYC, Intel Xeon).", "HSE06 levels in VASP, 4 runs (100 atoms): 159 to 308 s each on 16 vCPUs (AMD EPYC, Intel Xeon).", "r²SCAN optical spectrum in VASP, 4 runs (100 atoms): 465 to 1,251 s each on 16 vCPUs (AMD EPYC, Intel Xeon).", "r²SCAN response to a field in VASP, 2 runs (100 atoms): 2,261 to 3,206 s each on 16 vCPUs (AMD EPYC).", "r²SCAN+rVV10 force constants in VASP, 2 runs (100 atoms): 680 to 743 s each on 16 vCPUs (AMD EPYC, Intel Xeon)."]}